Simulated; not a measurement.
{"formula": "Zr5Ge4", "space_group": "P4_12_12", "property": "lattice thermal conductivity", "of": {"temperature_K": 600}, "method": {"name": "the phonons' Boltzmann equation with three-phonon, four-phonon and isotope scattering but none by electrons, and wave-like tunnelling between branches, on forces from r²SCAN", "program": "The DFT code, phono3py 4.13 and FourPhonon 1.3, with our own scripts for the force constants", "known_error": "In our test on six metals, against the lattice's part in published calculations that have the electrons' scattering, three came within 15% and three were about 2 to 4 times too high, and four carbides and nitrides that we checked for their high values were 4 to 9 times too high."}, "notes": ["The conductivity is a mean over directions, for the perfect lattice as it is at 0 K, whether or not that survives to this temperature.", "The force constants were fitted to the forces in 40 randomly displaced supercells, without the long-range forces of Born charges, which need a gap.", "In r²SCAN the crystal has no gap, or one of under 0.1 eV. Heat that electrons carry, which is most of a good metal's, is left out, and so is their scattering of phonons. In our test, InAs, InSb and black phosphorus, whose calculated gaps are under 0.1 eV, came within 13% of their measured conductivities. Cu, TiC and θ-TaN came within 15% of the lattice's part in published calculations that have that scattering, but W was 4 times as high. Al was about 2 to 3.5 times as high as published even without it. TiN, HfN, TaC and NbC, which were checked for their high values, were 4 to 9 times as high as published lattice parts.", "The strongest bonds set the cubic forces' share, which says little of a loosely held atom.", "The carriers' medians are weighted by the heat that each mode carries, and that of the free path needn't be the product of the other two. These medians follow whichever modes still carry the heat, so more scattering can raise them.", "Branches are counted from the lowest at each wavevector.", "The phonons' mesh has 147 wavevectors, and a listed mode's share of the heat is that of all its equivalent wavevectors together. The modes nearest Γ also stand for the longer waves that the mesh misses, so their shares, and those of the lowest frequencies, depend on the mesh.", "Tunnelling between branches is in the conductivity, and is left out of the shares of the heat and of the medians.", "The grains' walls are taken to scatter every phonon. The values by axis within one grain have the bulk crystal's tunnelling.", "An element's sites are numbered in the order in which the structure lists them.", "The heat capacity and the diffusivity too are the vibrations' alone.", "The supercells' electrons are smeared by 0.2 eV, which weakens any anomaly that comes from the Fermi surface.", "Wavevectors q are in the reciprocal axes of the conventional cell."], "caution": "The crystal's structure or ground state is in some doubt; see the notes after the results.", "values": {"conductivity_W_per_m_K": 2.5, "conductivity_by_axis_W_per_m_K": {"a": 2.6, "b": 2.6, "c": 2.2}, "isotopically_pure_conductivity_W_per_m_K": 2.5, "conductivity_in_100_nm_grains_W_per_m_K": 2.0, "conductivity_by_axis_within_one_100_nm_grain_W_per_m_K": {"a": 2.1, "b": 2.1, "c": 1.8}, "frequency_below_which_heat_is_carried_in_100_nm_grains_cm-1": {"50%": 67, "90%": 172}, "percent_of_heat_by_the_lowest_three_branches_in_100_nm_grains": 55, "lattice_thermal_diffusivity_mm2_per_s": 1.2, "isochoric_heat_capacity_MJ_per_m3_K": 2.11, "heat_carriers": {"median_free_path_nm": 20, "median_speed_km_per_s": 3.1, "median_lifetime_ps": 6.2, "percent_of_heat_capacity_that_carries_half_the_heat": 0.75}, "frequency_below_which_heat_is_carried_cm-1": {"50%": 59, "90%": 152}, "percent_of_heat_by_frequency_cm-1": {"0 to 40": 22, "40 to 60": 30, "60 to 80": 22, "80 to 100": 11, "100 to 120": 3, "120 to 140": 2, "140 to 160": 2, "160 to 180": 3, "180 to 200": 2, "over 200": 4}, "percent_of_heat_by_branch": {"1": 18, "2": 21, "3": 21, "4": 6, "5": 14, "6": 1, "7 to 108": 19}, "modes_that_carry_the_most_heat": [{"branch": 3, "at": "q = (1/7, 0, 0)", "equivalent_wavevectors": 4, "frequency_cm-1": 38, "speed_km_per_s": 5.6, "lifetime_ps": 16, "percent_of_heat": 6.5}, {"branch": 5, "at": "q = (1/7, 0, 1/3)", "equivalent_wavevectors": 8, "frequency_cm-1": 59, "speed_km_per_s": 5.1, "lifetime_ps": 8.6, "percent_of_heat": 6.1}, {"branch": 5, "at": "q = (1/7, 1/7, 1/3)", "equivalent_wavevectors": 8, "frequency_cm-1": 68, "speed_km_per_s": 4.9, "lifetime_ps": 6.6, "percent_of_heat": 3.6}, {"branch": 2, "at": "q = (1/7, 0, 1/3)", "equivalent_wavevectors": 8, "frequency_cm-1": 36, "speed_km_per_s": 3.3, "lifetime_ps": 10, "percent_of_heat": 3.1}, {"branch": 3, "at": "q = (1/7, 1/7, 0)", "equivalent_wavevectors": 4, "frequency_cm-1": 53, "speed_km_per_s": 5.3, "lifetime_ps": 9.1, "percent_of_heat": 2.9}, {"branch": 3, "at": "q = (0, 0, 1/3)", "equivalent_wavevectors": 2, "frequency_cm-1": 49, "speed_km_per_s": 5.6, "lifetime_ps": 9.9, "percent_of_heat": 2.8}, {"branch": 1, "at": "q = (1/7, 0, 1/3)", "equivalent_wavevectors": 8, "frequency_cm-1": 35, "speed_km_per_s": 3.2, "lifetime_ps": 9.0, "percent_of_heat": 2.5}, {"branch": 2, "at": "q = (1/7, 0, 0)", "equivalent_wavevectors": 4, "frequency_cm-1": 23, "speed_km_per_s": 3.5, "lifetime_ps": 15, "percent_of_heat": 2.2}], "heat_capacity_weighted_anharmonic_linewidth_percent_of_frequency": 1.1, "cubic_forces_at_classical_thermal_displacements_percent_of_harmonic": 19, "four_phonon_percent_of_heat_carrying_phonons_scattering": 7, "tunnelling_percent_of_conductivity": 16}, "structure": {"cell": {"a": 7.259, "c": 13.199}, "sites": [["Zr", "4a", 0.1714, 0.1714, 0], ["Zr", "8b", 0.0009, 0.3448, 0.2191], ["Zr", "8b", 0.0017, 0.8462, 0.1231], ["Ge", "8b", 0.0394, 0.3022, 0.8162], ["Ge", "8b", 0.1408, 0.799, 0.9218]], "relaxed_in": "r²SCAN", "starting_structure": "a calculated one from the Materials Project"}, "ground_state": {"method": "r²SCAN", "program": "dft", "energy_above_hull_meV_per_atom": 0, "magnetic_order": "none"}, "notes_on_the_results": {"notes": ["The conductivity would be 8% higher without four-phonon scattering, and unchanged in the relaxation-time approximation.", "Our own correction for the longest sound waves, which phono3py's mesh samples poorly, gives 13% of the conductivity.", "Tunnelling isn't calculated again for the mean values without four-phonon scattering, with one isotope of each element and in grains, but is held at 0.39 W/(m K).", "By the fitted force constants, the lowest optical mode at Γ is 67 cm⁻¹, moving the atoms mostly perpendicular to c, with 61% of its kinetic energy on Zr (35% on Zr3 and 17% on Zr2) and 39% on Ge (21% on Ge1 and 18% on Ge2); and the lowest mode of the waves that double the cell, at Z, is 38 cm⁻¹, moving the atoms mostly perpendicular to c, with 62% of its kinetic energy on Zr (26% on Zr3 and 24% on Zr2) and 38% on Ge (19% on Ge1 and 19% on Ge2). Under 40 cm⁻¹ the fit can be off by tens of cm⁻¹, and can hide a weak instability.", "A separate calculation of its harmonic spectrum, by frozen waves, found no imaginary mode at its own wavevectors.", "The remaining notes are on the crystal's structure and ground state.", "Learned potentials relaxed some other structures of this formula and put them higher, and DFT didn't calculate them, so one may still be lower."]}, "run_times": {"this_property": ["Drawing of randomly displaced supercells: 3 s on 4 vCPUs (AMD EPYC).", "r²SCAN single point, 44 runs: from 90 s (108 atoms, 12 k-points) to 8.4 min (180 atoms, 15 k-points) on 16 vCPUs, summing to 2.7 h.", "phono3py and FourPhonon, phonon Boltzmann transport with three-phonon scattering and randomly sampled four-phonon processes, after a fit of force constants to given forces (36 atoms, 147 three-phonon q-points): 5.1 min on 16 vCPUs (Intel Xeon).", "Together these used 44 vCPU-hours."]}}